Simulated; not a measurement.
{"formula": "La2PdAu3Ge4", "space_group": "P4mm", "property": "plasma frequency and Fermi velocity", "method": {"name": "r²SCAN", "program": "The DFT code and BoltzTraP2 26.3.1", "known_error": "In our tests on 28 metals, its plasma frequencies missed the measured ones by 13% in the median and were mostly too high, most of all in the magnets Fe and FeSn, at 1.7 and 2.6 times the measured."}, "notes": ["BoltzTraP2 interpolated the bands from 1650 irreducible k-points. The sums over the Fermi surface are at 300 K, without spin–orbit coupling. The plasma frequency is Drude's, unscreened. All electrons are taken to have one mean free path λ, which isn't calculated. Correlations that make electrons heavier are left out."], "structure": {"cell": {"a": 4.459, "c": 10.365}, "sites": [["La", "1a", 0, 0, 0], ["La", "1b", 0.5, 0.5, 0.4947], ["Pd", "1a", 0, 0, 0.3634], ["Au", "1b", 0.5, 0.5, 0.1179], ["Au", "2c", 0.5, 0, 0.743], ["Ge", "1a", 0, 0, 0.6016], ["Ge", "1b", 0.5, 0.5, 0.8771], ["Ge", "2c", 0.5, 0, 0.2515]], "relaxed_in": "r²SCAN", "starting_structure": "a calculated one, made by putting other elements into a structure from the Materials Project or the Crystallography Open Database and relaxing it with the learned potential PET-OMat"}, "values": {"plasma_frequency_eV": 4.37, "rms_fermi_velocity_1e5_m_per_s": 6.14, "resistivity_times_mean_free_path_1e-16_ohm_m2": 17.2, "lowest_plasma_frequency_eV": 3.17, "highest_plasma_frequency_eV": 4.86, "resistivity_times_mean_free_path_along_best_axis_1e-16_ohm_m2": 14.2, "resistivity_times_mean_free_path_along_worst_axis_1e-16_ohm_m2": 29.6}, "ground_state": {"method": "r²SCAN", "program": "dft", "energy_above_hull_meV_per_atom": 0, "magnetic_order": "none"}, "notes_on_the_results": {"notes": ["The plasma frequency is 4.86 eV in the ab plane and 3.17 along c, with a root mean square of 4.37. On their own k-mesh, these sums have 0.40 states per eV and atom at the Fermi level.", "The resistivity times λ is 14.2 × 10⁻¹⁶ Ω m² in the ab plane and 29.6 along c, with a harmonic mean of 17.2."]}, "run_times": {"this_property": ["r²SCAN single point with band energies (10 atoms, 256 k-points, bands at 50 k-points): 35 s on 4 vCPUs (AMD EPYC).", "r²SCAN single point with band energies, 9 runs (10 atoms, 256 k-points): from 14 s (bands at 105 k-points) to 46 s (bands at 825 k-points) on 16 vCPUs (AMD EPYC), summing to 5.3 min.", "BoltzTraP2, band interpolation and Boltzmann transport, 5 runs (10 atoms, 5 bands): from 5 s (50 irreducible k-points) to 24 s (1,650 irreducible k-points) on 4 vCPUs (AMD EPYC), summing to 47 s.", "Together these used 90 vCPU-minutes."]}}